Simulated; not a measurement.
{"formula": "Sr2Ir4Sn3Sb", "space_group": "P-4m2", "property": "optical response and colour of a metal", "method": {"name": "r²SCAN", "program": "dft", "known_error": "In our tests on 21 metals, its reflectance near 633 nm missed the measured one by 4 percentage points in the median, but by 19 to 28 in copper, TiN and AuAl₂, and in an earlier test by 38 in VN."}, "notes": ["The spectrum is that of independent particles, without local fields or spin–orbit coupling. The free electrons' damping isn't calculated, but taken as 0.1 eV. The transitions between bands are smeared by 0.1 eV, and their lifetimes, which would smooth peaks and dips, are left out.", "A reflectance is a flat surface's at normal incidence, and the colour is that of its mirror reflection in daylight. They and ε are means over polarisations. The film is free-standing and has that mean ε, and the sunlight is AM1.5G. The sphere is far smaller than the wavelength, and a value for a range is a mean over photon energy.", "The lowest plasmon is taken as the first energy at which ε₁ rises through zero with an ε₂ under 2, or under 5 if that zero is sharp. The strongest peak of energy loss can lie far higher. Over 8 eV ε₁ often grazes zero, so the plasmon can be many eV wide, and another zero could have counted. Its energy hasn't been tested against measurement."], "structure": {"cell": {"a": 4.551, "c": 10.739}, "sites": [["Sr", "2g", 0, 0.5, 0.2442], ["Ir", "1a", 0, 0, 0], ["Ir", "1b", 0.5, 0.5, 0], ["Ir", "2g", 0, 0.5, 0.6256], ["Sn", "1c", 0.5, 0.5, 0.5], ["Sn", "2g", 0, 0.5, 0.8716], ["Sb", "1d", 0, 0, 0.5]], "relaxed_in": "r²SCAN", "starting_structure": "a calculated one from the Alexandria database"}, "values": {"unscreened_plasma_energy_of_free_electrons_eV": 3.42, "least_unscreened_plasma_energy_over_polarisations_eV": 2.01, "polarisation_of_plasmon_and_onset": "across c", "lowest_plasmon_eV": 13.49, "interband_onset_eV": null, "reflectance_percent": {"450 nm": 42, "550 nm": 52, "633 nm": 61, "650 nm": 62}, "permittivity_at_633_nm": {"ε1": -7.1, "ε2": 13}, "interband_ε2": {"0.5 eV": 61, "0.75 eV": 38, "1 eV": 37, "1.25 eV": 37, "1.5 eV": 27, "2 eV": 13, "3 eV": 9.0, "5 eV": 6.5}, "plasmonic_quality_−ε1/ε2_at_633_nm": 0.53, "colour_CIELAB": {"L*": 78, "a*": 2, "b*": 10, "C*": 11}, "sunlight_absorbed_by_an_opaque_piece_percent": 41, "daylight_through_a_10_nm_film_percent": 35, "width_of_hyperbolic_range_eV": 0.0, "absorption_of_a_small_sphere_in_water_um2_per_um3": {"400 to 700 nm": 24, "700 to 1350 nm": 4.8}, "mean_interband_ε2_from_800_to_2500_nm": 37}, "ground_state": {"method": "r²SCAN", "program": "dft", "energy_above_hull_meV_per_atom": 31, "magnetic_order": "none"}, "notes_on_the_results": {"notes": ["The free electrons' plasma energy is 3.42 eV (3.9 across c and 2.0 along c). The plasmon is given for light polarised across c, where the crystal conducts best. That polarisation's ε₁ first rises through zero at 2.87 eV, but with an ε₂ of 9.0 that is too damped to count as a plasmon. The lowest zero that is sharp, or has little loss, is the plasmon at 13.49 eV.", "Up to 8 eV, the mean ε₂ of the transitions between bands has a local peak of 7.4 at 6.2 eV. For light polarised across c, the ε₂ of the transitions between bands is already over 1 at 0.3 eV, the lowest energy that is looked at, so no onset is given. A clear window, in which it stays under 1 just above the plasmon, is looked for only where the plasmon lies under 5 eV.", "At 633 nm, depending on the polarisation, it reflects 58% across c and 65% along c, a contrast of 7 points.", "Between 0.5 and 5 eV, a small sphere of it in water absorbs with its most prominent peak at 3.82 eV, where its cross-section for each volume is 51 μm² per μm³ and ε is −0.91 + 5.8i for the polarisation that absorbs most. The sphere's plasmon needs ε₁ near −3.5 and a small ε₂.", "From 6.46 eV to 8 eV, the highest that is looked at, ε₁ is negative for one polarisation and positive for another, and that is the widest of several such stretches. But to count as hyperbolic it has to be larger in size than ε₂ in both, and no such range is 0.05 eV wide. Within that stretch it comes nearest at 7.80 eV, where ε is −0.80 + 5.7i across c and 0.74 + 5.6i along c."]}, "run_times": {"this_property": ["r²SCAN single point with independent-particle optics (10 atoms, 256 k-points, 128-point k-mesh for the optics, 169 bands, k·p interpolation between the k-points): 3.0 min on 4 vCPUs (AMD EPYC)."]}}